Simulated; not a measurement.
{"formula": "C8H10FN3O5", "space_group": "P2_1", "property": "electric field gradients and quadrupole couplings", "method": {"name": "r²SCAN+rVV10", "program": "dft", "known_error": "In our tests on 74 crystals, 83 quadrupole couplings of various elements lay typically 10% from the measured ones, and within 25% four times in five, though small ones can be far off."}, "notes": ["The gradients are for atoms at rest. Vzz is the tensor's principal value of largest size. A coupling is the size of eQVzz/h, for the isotope's tabulated quadrupole moment Q (Stone, IAEA, INDC(NDS)-0833, 2021). A site's number counts its element's sites in the structure's order.", "Our tests had no ²H, and no ¹⁴N in a molecule. Where water or a CH₃, NH₃ or NH₄ group turns, a measured coupling is an average, and can be far smaller.", "The remaining notes are on the crystal's structure and ground state.", "In a crystal of molecules, the gap in r²SCAN+rVV10 was typically 35 to 45% narrower than by G₀W₀ in our tests."], "caution": "Some of these results are doubtful; see the notes after them.", "values": {"sites": {"C1": {"Vzz_1e21_V_per_m2": 3.27, "asymmetry": 0.46}, "C2": {"Vzz_1e21_V_per_m2": 2.14, "asymmetry": 0.7}, "C3": {"Vzz_1e21_V_per_m2": 5.45, "asymmetry": 0.25}, "C4": {"Vzz_1e21_V_per_m2": 3.18, "asymmetry": 0.82}, "C5": {"Vzz_1e21_V_per_m2": 2.01, "asymmetry": 0.79}, "C6": {"Vzz_1e21_V_per_m2": 3.94, "asymmetry": 0.31}, "C7": {"Vzz_1e21_V_per_m2": -3.84, "asymmetry": 0.68}, "C8": {"Vzz_1e21_V_per_m2": 4.45, "asymmetry": 0.14}, "H1": {"Vzz_1e21_V_per_m2": 2.71, "asymmetry": 0.2, "isotope": "2H", "quadrupole_coupling_size_MHz": 0.187, "highest_NQR_line_MHz": 0.15}, "H2": {"Vzz_1e21_V_per_m2": 2.54, "asymmetry": 0.05, "isotope": "2H", "quadrupole_coupling_size_MHz": 0.175, "highest_NQR_line_MHz": 0.133}, "H3": {"Vzz_1e21_V_per_m2": 2.6, "asymmetry": 0.09, "isotope": "2H", "quadrupole_coupling_size_MHz": 0.18, "highest_NQR_line_MHz": 0.139}, "H4": {"Vzz_1e21_V_per_m2": 2.7, "asymmetry": 0.09, "isotope": "2H", "quadrupole_coupling_size_MHz": 0.186, "highest_NQR_line_MHz": 0.144}, "H5": {"Vzz_1e21_V_per_m2": 3.16, "asymmetry": 0.21, "isotope": "2H", "quadrupole_coupling_size_MHz": 0.218, "highest_NQR_line_MHz": 0.175}, "H6": {"Vzz_1e21_V_per_m2": 2.5, "asymmetry": 0.07, "isotope": "2H", "quadrupole_coupling_size_MHz": 0.173, "highest_NQR_line_MHz": 0.132}, "H7": {"Vzz_1e21_V_per_m2": 2.78, "asymmetry": 0.07, "isotope": "2H", "quadrupole_coupling_size_MHz": 0.192, "highest_NQR_line_MHz": 0.147}, "H8": {"Vzz_1e21_V_per_m2": 3.72, "asymmetry": 0.15, "isotope": "2H", "quadrupole_coupling_size_MHz": 0.257, "highest_NQR_line_MHz": 0.203}, "H9": {"Vzz_1e21_V_per_m2": 2.59, "asymmetry": 0.03, "isotope": "2H", "quadrupole_coupling_size_MHz": 0.179, "highest_NQR_line_MHz": 0.136}, "H10": {"Vzz_1e21_V_per_m2": 2.57, "asymmetry": 0.05, "isotope": "2H", "quadrupole_coupling_size_MHz": 0.177, "highest_NQR_line_MHz": 0.135}, "O1": {"Vzz_1e21_V_per_m2": -16.4, "asymmetry": 0.97, "isotope": "17O", "quadrupole_coupling_size_MHz": 10.1, "highest_NQR_line_MHz": 2.69}, "O2": {"Vzz_1e21_V_per_m2": -13.0, "asymmetry": 0.65, "isotope": "17O", "quadrupole_coupling_size_MHz": 8.08, "highest_NQR_line_MHz": 2.26}, "O3": {"Vzz_1e21_V_per_m2": -15.4, "asymmetry": 0.1, "isotope": "17O", "quadrupole_coupling_size_MHz": 9.54, "highest_NQR_line_MHz": 2.86}, "O4": {"Vzz_1e21_V_per_m2": 18.4, "asymmetry": 0.95, "isotope": "17O", "quadrupole_coupling_size_MHz": 11.4, "highest_NQR_line_MHz": 3.04}, "O5": {"Vzz_1e21_V_per_m2": -17.0, "asymmetry": 0.87, "isotope": "17O", "quadrupole_coupling_size_MHz": 10.5, "highest_NQR_line_MHz": 2.84}, "N1": {"Vzz_1e21_V_per_m2": -5.59, "asymmetry": 0.53, "Vzz_axis": "at 89° to the line to its nearest atom, an H", "isotope": "14N", "quadrupole_coupling_size_MHz": 2.76, "highest_NQR_line_MHz": 2.44}, "N2": {"Vzz_1e21_V_per_m2": -12.2, "asymmetry": 0.08, "Vzz_axis": "at 43° to its shortest bond (to C)", "isotope": "14N", "quadrupole_coupling_size_MHz": 6.01, "highest_NQR_line_MHz": 4.63}, "N3": {"Vzz_1e21_V_per_m2": -8.98, "asymmetry": 0.46, "Vzz_axis": "at 90° to its shortest bond (to N)", "isotope": "14N", "quadrupole_coupling_size_MHz": 4.44, "highest_NQR_line_MHz": 3.84}, "F": {"Vzz_1e21_V_per_m2": 28.2, "asymmetry": 0.02}}}, "structure": {"cell": {"a": 4.734, "b": 10.743, "c": 9.391, "beta": 98.61}, "sites": [["C", "2a", 0.1122, 0, 0.366], ["C", "2a", 0.1643, 0.028, 0.8904], ["C", "2a", 0.1967, 0.0948, 0.2604], ["C", "2a", 0.2517, 0.402, 0.2016], ["C", "2a", 0.253, 0.3647, 0.0524], ["C", "2a", 0.243, 0.772, 0.3858], ["C", "2a", 0.3382, 0.0184, 0.1527], ["C", "2a", 0.3478, 0.9024, 0.3667], ["H", "2a", 0.0075, 0.5065, 0.323], ["H", "2a", 0.0949, 0.4599, 0.6777], ["H", "2a", 0.0564, 0.7538, 0.3042], ["H", "2a", 0.179, 0.7641, 0.4923], ["H", "2a", 0.2624, 0.1002, 0.5341], ["H", "2a", 0.3503, 0.1617, 0.3152], ["H", "2a", 0.4139, 0.3001, 0.0266], ["H", "2a", 0.4996, 0.175, 0.7206], ["H", "2a", 0.5086, 0.0687, 0.1117], ["H", "2a", 0.4726, 0.424, 0.5493], ["O", "2a", 0.0888, 0.0511, 0.5019], ["O", "2a", 0.3517, 0.1028, 0.8725], ["O", "2a", 0.4255, 0.3667, 0.3028], ["O", "2a", 0.4462, 0.9118, 0.2277], ["O", "2a", 0.4578, 0.681, 0.3773], ["N", "2a", 0.0304, 0.4817, 0.2191], ["N", "2a", 0.0685, 0.403, 0.9472], ["N", "2a", 0.1351, 0.9826, 0.0256], ["F", "2a", 0.0353, 0.6632, 0.8074]], "relaxed_in": "r²SCAN+rVV10", "starting_structure": "a measured one from the Crystallography Open Database"}, "ground_state": {"method": "r²SCAN+rVV10", "program": "dft", "energy_above_hull_meV_per_atom": 286, "magnetic_order": "none"}, "notes_on_the_results": {"notes": ["By Löwdin's projections, N1's p orbital along the axis of Vzz holds 1.53 electrons, and the two across it 1.26 each on average; N2's p orbital along the axis of Vzz holds 1.59 electrons, and the two across it 1.06 each on average; N3's p orbital along the axis of Vzz holds 1.54 electrons, and the two across it 1.14 each on average. These counts move charge from anions to cations, so they compare only between sites with like neighbours, and to about 0.03 electron. In our tests such counts followed large changes of a gradient, but not always those of about 10%.", "Where the asymmetry is near 1, Vzz's sign and axis say little.", "The remaining notes are on the crystal's structure and ground state.", "Its volume ends 7% smaller than in the measured structure from which it began. The calculation leaves out thermal and zero-point expansion."]}, "run_times": {"this_property": ["r²SCAN+rVV10 single point with electric field gradients (54 atoms, 84 k-points): 12 s on 16 vCPUs (AMD EPYC).", "r²SCAN+rVV10 single point (54 atoms, 84 k-points): 43 s on 16 vCPUs (Intel Xeon).", "Together these used 15 vCPU-minutes."]}}